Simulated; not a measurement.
{"formula": "Ba3Y2O5Br2", "space_group": "I4/mmm", "property": "relaxed structure and formation energy", "method": {"name": "r²SCAN", "program": "dft", "known_error": "On oxides and halides in our tests, it missed measured formation enthalpies by 0.07 eV per atom and volumes by 1% on average. Its competing phases and elements may have used any of our builds. Put on one zero, their energies agreed within 0.13 meV per atom in nine of ten, but about one magnetic run in fifty ended in another state."}, "notes": ["A learned potential took the relaxation's first steps, and DFT finished it. No distortion of lower symmetry was looked for, except any that an order of spins or orbitals brings, so the crystal may be unstable against one.", "The hull is built from a list of measured and predicted phases of these elements, in the same method. Most of those were relaxed by a learned potential and then loosely by DFT, which in a few left the potential's cell as it was.", "In our tests the cohesive energies of 22 transition metals missed by 0.4 eV per atom on average, and a compound carries its elements' errors in proportion.", "A label such as Ba1 counts that element's sites, in the structure's order.", "Our list of phases has no other structure of this formula, so none was compared.", "The gap in r²SCAN is typically 20 to 30% too narrow, by our tests."], "structure": {"cell": {"a": 4.443, "c": 25.82}, "sites": [["Ba", "2a", 0, 0, 0], ["Ba", "4e", 0, 0, 0.1554], ["Y", "4e", 0, 0, 0.4177], ["O", "2b", 0, 0, 0.5], ["O", "8g", 0, 0.5, 0.0928], ["Br", "4e", 0, 0, 0.2953]], "relaxed_in": "r²SCAN", "before_relaxation": {"source": "a calculated one from the Open Quantum Materials Database", "space_group": "I4/mmm", "cell": {"a": 4.449, "c": 25.477}, "sites": [["Ba", "2a", 0, 0, 0], ["Ba", "4e", 0, 0, 0.1581], ["Y", "4e", 0, 0, 0.4163], ["O", "2b", 0, 0, 0.5], ["O", "8g", 0, 0.5, 0.0944], ["Br", "4e", 0, 0, 0.293]]}}, "values": {"formation_energy_eV_per_atom": -3.219, "energy_above_hull_meV_per_atom": 10, "cohesive_energy_eV_per_atom": 5.82, "band_gap_eV": 4.25, "gap_is_direct": false, "least_direct_gap_eV": 4.27, "density_g_per_cm3": 5.4, "volume_Å3_per_atom": 21.24, "magnetic_order": "none", "dimensions_of_bonding": 3, "is_polar": false, "nearest_neighbours_Å": {"Y–O": 2.12, "Ba–O": 2.75, "Y–Br": 3.16}, "neighbours": {"Ba1": "12 O (4 at 3.14 and 8 at 3.27 Å) [BaO₁₂ cuboctahedron]", "Ba2": "4 O at 2.75 Å and 5 Br (4 at 3.39 and 1 at 3.61 Å)", "Y": "5 O (1 at 2.12 and 4 at 2.24 Å) and 1 Br at 3.16 Å [YO₅Br octahedron, uneven bonds, angles 83 to 97°]", "O1": "2 Y at 2.12 Å (180° apart) and 4 Ba at 3.14 Å", "O2": "2 Y at 2.24 Å (166° apart) and 4 Ba (2 at 2.75 and 2 at 3.27 Å)", "Br": "1 Y at 3.16 Å and 5 Ba (4 at 3.39 and 1 at 3.61 Å)"}, "shortest_distances_of_other_pairs_Å": {"Ba–Y": 3.67}, "lowest_mixture_of_other_formulas": [{"formula": "BaY2O4", "space_group": "Pnma", "share_of_atoms": 0.583, "formation_energy_eV_per_atom": -3.585, "structure_is_from": "the Materials Project"}, {"formula": "Ba2OBr2", "space_group": "Ibam", "share_of_atoms": 0.417, "formation_energy_eV_per_atom": -2.729, "structure_is_from": "the Materials Project"}], "energy_above_that_mixture_meV_per_atom": 10}, "notes_on_the_results": {"notes": ["Through its 12 O, Ba1 shares faces with 6 Ba and 8 Y, and corners with 12 Ba. Through its 4 O and 5 Br, Ba2 shares faces with 5 Ba and 4 Y, edges with 4 Ba, and corners with 8 Ba and 1 Y. Through its 5 O and 1 Br, Y shares faces with 8 Ba, and corners with 1 Ba and 5 Y (Y–O–Y 166 to 180°).", "The formation energy is relative to bcc Ba, hcp Y (ferromagnetic in r²SCAN, unlike the real metal; the moments lower that metal by about 40 meV per Y atom), O₂ molecules and solid Br₂.", "No moments survive from a start with parallel spins.", "The band gap is indirect, from Γ to the zone-boundary point k = (0, 0, 1). At their nearest, the two edges' k-points lie 0.24 Å⁻¹ apart. The least direct gap lies at the zone-boundary point k = (0, 0, 1). Here k is in the reciprocal axes of the conventional cell."]}, "run_times": {"relaxation_and_ground_state": ["The learned potential PET-MAD, first guess at the structure, which DFT may not use (12 atoms): 7 s on 4 vCPUs (AMD EPYC).", "r²SCAN single point, 2 runs (12 atoms): 11 s (49 k-points, spin-polarised) and 17 s (144 k-points) on 4 vCPUs (Intel Xeon).", "r²SCAN relaxation (12 atoms, 49 k-points, 6 steps): 22 s on 4 vCPUs (Intel Xeon).", "r²SCAN single point with band energies, 2 runs (12 atoms, 49 k-points): 12 s (bands at 6 k-points) and 15 s (bands at 33 k-points) on 4 vCPUs (Intel Xeon).", "Together these used 5.6 vCPU-minutes."]}}